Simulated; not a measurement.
{"formula": "LaMn2Si2", "space_group": "I4/mmm", "property": "magnetocrystalline anisotropy and orbital moments", "method": {"name": "r²SCAN with spin–orbit coupling, in the projected form, by second variation, summed by tetrahedra", "program": "dft", "known_error": "On 20 ferromagnetic metals in our tests, given their measured structures and orders, it had the measured easy direction for 16 and the anisotropy constant within a factor of two for 10, but another order can reverse its sign. r²SCAN has no unique form for spins that can tilt. On 60 random magnets with small cells, in the DFT code but with smearing, older PAW data and coarser k-meshes, the spin–orbit part in its multicollinear form, which we trust less, differed from the projected form's by a median of 21%, and had the other sign for 6. In the projected form, second variation came within 10% of self-consistent runs for 56 of the 58 of those that had both."}, "notes": ["These values belong to the calculated collinear order, which may well not be the real one, and another order would have others.", "In the calculated order, spins are opposed in all of the Mn–Mn pairs at 2.97 Å and in none at 4.20 Å. The real crystal's pattern can be another.", "The anisotropy is for 0 K, and includes the dipolar energy. We haven't tested the orbital moments against measurements.", "The remaining notes are on the crystal's structure and ground state.", "r²SCAN can give a metal moments that are too large, or that the real one lacks, and can choose the wrong order.", "r²SCAN's large moments on Mn made several metals' volumes over 5% too large in our tests."], "caution": "The crystal's structure or ground state is in some doubt; see the notes after the results.", "structure": {"cell": {"a": 4.197, "c": 10.499}, "sites": [["La", "2a", 0, 0, 0], ["Mn", "4d", 0, 0.5, 0.25], ["Si", "4e", 0, 0, 0.3812]], "relaxed_in": "r²SCAN", "starting_structure": "a measured one from the Crystallography Open Database"}, "values": {"anisotropy_constant_MJ_per_m3": 0.47, "anisotropy_energy_meV_per_magnetic_atom": 0.14, "easy_axis": "c", "direction_is_clear_of_the_k_point_error": true, "orbital_moments_μB": {"spins along c": {"Mn": 0.007}, "spins along a": {"Mn": 0.01}}}, "ground_state": {"method": "r²SCAN", "program": "dft", "energy_above_hull_meV_per_atom": 0, "magnetic_order": "antiferromagnetic"}, "notes_on_the_results": {"notes": ["Spin–orbit coupling is added to the collinear state by second variation. In r²SCAN the spin moments within atomic spheres are Mn ±3.53 μB.", "The easy axis is c. Spins at right angles to it, along a, cost 0.136 meV per magnetic atom more, so K = 0.47 MJ/m³.", "In meV per magnetic atom, the energy along a less that along c is made of +0.083 from spin–orbit coupling in second variation with smearing, +0.001 from removing the smearing and +0.052 from the dipolar fields between the atoms (without a sample's shape). Half the change in each element's spin–orbit energy is La +0.063, Mn +0.015, Si +0.002. That splits what two elements cause together equally between them, and would add up to the first part if second order were exact.", "Orbital moments are means over a site's atoms, projected on orthogonalised (Löwdin) atomic orbitals, in second variation, and positive where parallel to the atom's spin.", "The dipolar part is summed over the spin density of the run without spin–orbit coupling. It leaves out each atom's field on itself, taking an atom to be all the points that lie nearest to it. With touching spheres as the atoms, it would be +0.050 meV per magnetic atom, in place of +0.052.", "In its projected form, r²SCAN sees the spin density only along the direction that is being tested, so a tilt of the spins away from that direction has no exchange field.", "The finest k-mesh has 4,096 points. The directions' energies are summed on it by tetrahedra, which have no smearing but converge more slowly with the k-mesh. The density, the spin and orbital moments and the elements' shares have a Gaussian smearing of 0.1 eV. The PAW data and the cutoff, of 528 eV, are the defaults of the DFT code.", "The remaining notes are on the crystal's structure and ground state.", "Learned potentials relaxed some other structures of this formula and put them higher, and DFT didn't calculate them, so one may still be lower."]}, "run_times": {"this_property": ["r²SCAN single point (5 atoms, 512 k-points, spin-polarised): 19 s on 4 vCPUs (Intel Xeon).", "NumPy and SciPy, dipolar sum over the spin density: 4 s on 4 vCPUs (Intel Xeon).", "r²SCAN single point with force-theorem magnetic anisotropy, continued from the converged state, 2 runs (5 atoms, 512 k-points, spin-polarised): 38 s and 2.1 min (4,096-point k-mesh for the non-self-consistent bands) on 4 vCPUs (Intel Xeon).", "Together these used 12 vCPU-minutes."]}}